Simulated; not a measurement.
{"material": "amorphous Al₂O₃", "defect": "interstitial Fe", "method": "These results are calculated by density functional theory, in the hybrid HSE06 unless a key names another functional. The film is modelled by 6 periodic cells, with no surface, which were chosen from 8 for a low energy and a wide gap. First the learned potential PET-MAD-S 1.6 quenched them from the melt at about 60 K/ps, with springs to keep hot anions from pairing. r²SCAN then aged each by keeping whichever of over 100 local disturbances lowered it, and r²SCAN+rVV10 relaxed it to zero stress. Plain r²SCAN then relaxed its atoms once more. Each site is a random hollow of a cell. The film only relaxes about the defect, and isn't melted or annealed with it, so an impurity that was there during growth may be bonded otherwise. The search can move the defect by a bond or more, and to another place at each charge. Our plane-wave PAW DFT code relaxed each charge at fixed volume and spin, first in r²SCAN (500 eV) from distorted starts and from the neighbouring charges' structures, and then in HSE06 (450 eV) from the best of those, at the k-point (¼, ¼, ¼), with Γ too for the band edges. Spin–orbit coupling and zero-point motion are left out. Charged cells have Kumagai and Oba's correction, and vertical levels that of Gake et al., both in our own code, with the film's dielectric constants from perturbation theory in r²SCAN, at Γ in one to three of its cells.", "known_error": "In our tests, mostly on vacancies, H and main-group guests in oxides and nitrides, a site's thermodynamic level in HSE06 moved by 0.05 eV in VASP at the same structures (root mean square), by 0.2 in a cell four times as large, and by 0.2 with 60% more starts, which moved a mean of six sites by 0.1. Most hardly moved, and a few by 1 eV or more. Those starts moved HSE06's vertical levels by 0.4 eV, and formation energies in both HSE06 and r²SCAN by 0.2, apart from two sites in Si₃N₄. Where we compared them, HSE06's gaps of such cells lay from about 1.5 eV under measured ones (SiO₂ and AlN) to about 1 over (Nb₂O₅), so whether a level near an edge is in a real film's gap isn't settled.", "check_against_measurements": "In HSE06, eleven vertical levels in amorphous oxides were 0.9 eV from measured absorption, photoemission and detrapping energies (root mean square), which misses our bar of 0.6, though an absorption also has the attraction that these leave out. The error in a change was 1.2 eV, against 2.1 for predicting none. HSE06's thermodynamic levels in two silicate glasses failed against redox potentials in melts: under 80% of pairs were in order, and changes were worse than predicting none. A melt compensates each charge and these cells don't, and the errors follow the defect's charge, by about 1 eV for each unit.", "definitions": "A level is the Fermi level at which two relaxed charges are equal in energy, whatever barrier lies between them. A vertical level keeps the atoms of its first charge, and has no attraction between electron and hole. Each method's edges are its own highest filled and lowest empty levels of the same cell with nothing added. They can be tail states, and they and the film's own traps can lie on the miscoordinated atoms that a fast quench leaves. U is the level at which a charge gains an electron less that at which it loses one. It is given only at sites where every carrier is on or beside the defect, and the spin on the Fe changes in both steps with no bond between anions made or broken, so its mean needn't be the difference of the mean levels. A carrier counts as spread if under about half of it lies in a sphere of 15 atoms' volume. So small a cell can't hold a shallow, hydrogen-like state. A state with no unpaired electron is spin-restricted. Each method has its own state of each charge, which is the lowest that it found, except that one with a spread carrier has to be 0.7 eV lower to count, and one with a carrier trapped elsewhere 0.5 eV. Charges that weren't tried can be lower, as the film itself can trap further carriers. A bond is any contact within 0.45 Å of the covalent radii's sum that no third atom bridges at over 80°. Formation energies have the Fermi level at the method's own valence edge, and exchange atoms with bcc Fe. They leave out what the glass itself gained, where undoing the defect shows a gain. If the Fe held all the change, its formal valence would be the charge. An atom's spin or share is that in its Voronoi cell.", "charges_tried": ["+3", "+2", "+1", "0"], "charges_left_out_as_too_large_for_the_cell": ["+4"], "site": "3 of 6", "place_angstrom": [7.86, 9.15, 10.44], "the_host_cells_atoms_by_number_of_bonds_in_r2scan": {"Al": {"4": 24, "5": 19, "6": 1}, "O": {"2": 4, "3": 59, "4": 3}}, "structure_before_relaxing_made_from_the_r2scan_host": {"lattice_angstrom": [[10.36, -0.039, 0.271], [-0.034, 10.699, -0.003], [0.277, 0.0, 10.578]], "positions_angstrom": {"Al1": [6.64, 3.49, 2.89], "Al2": [4.87, 0.6, 7.61], "Al3": [2.27, 4.06, 1.76], "Al4": [3.29, 3.56, 9.6], "Al5": [0.26, 8.84, 6.88], "Al6": [3.86, 2.22, 3.16], "Al7": [3.17, 7.87, 3.93], "Al8": [5.97, -0.2, 2.23], "Al9": [10.06, 8.43, 10.14], "Al10": [8.07, 2.17, 9.55], "Al11": [4.71, -0.04, 4.65], "Al12": [8.14, 10.13, 8.16], "Al13": [0.46, 6.26, 5.13], "Al14": [3.46, 5.35, 4.43], "Al15": [5.37, 5.02, 0.51], "Al16": [1.55, 4.8, 7.58], "Al17": [7.13, 4.72, 5.48], "Al18": [10.1, 0.79, 10.67], "Al19": [1.89, 7.46, 0.78], "Al20": [8.29, 7.27, 4.02], "Al21": [7.85, 9.95, 4.78], "Al22": [5.95, 6.98, 3.01], "Al23": [2.87, 0.37, 9.79], "Al24": [0.23, 5.87, 2.11], "Al25": [1.54, 1.74, 7.71], "Al26": [4.91, 2.13, 0.48], "Al27": [2.73, 7.64, 8.69], "Al28": [7.89, 6.03, 0.9], "Al29": [6.01, 8.45, 6.64], "Al30": [8.56, 1.35, 2.71], "Al31": [9.77, 3.57, 4.16], "Al32": [2.48, 9.98, 6.29], "Al33": [5.62, 10.11, 9.77], "Al34": [0.95, 1.42, 2.79], "Al35": [4.57, 7.96, 0.97], "Al36": [2.71, 10.08, 2.18], "Al37": [9.54, 3.67, 7.27], "Al38": [4.51, 5.61, 7.4], "Al39": [10.14, 9.27, 2.44], "Al40": [4.81, 3.06, 5.75], "Al41": [7.15, 7.49, 9.43], "Al42": [9.93, 0.85, 5.75], "Al43": [10.46, 4.06, 10.46], "Al44": [6.22, 3.58, 8.28], "O45": [9.73, 6.1, 3.99], "O46": [8.01, 3.18, 8.09], "O47": [0.76, 10.31, 5.93], "O48": [9.71, 9.16, 8.56], "O49": [5.12, 10.07, 6.33], "O50": [7.03, 6.0, 4.34], "O51": [5.39, 2.39, 2.24], "O52": [5.5, 8.72, 2.36], "O53": [8.98, 8.91, 3.73], "O54": [2.1, 6.56, 4.51], "O55": [1.24, 0.91, 9.28], "O56": [1.8, 3.81, 10.6], "O57": [6.08, 3.57, 4.6], "O58": [1.96, 5.85, 1.54], "O59": [8.75, 4.0, 5.64], "O60": [3.99, 3.88, 0.65], "O61": [2.33, 10.07, 0.54], "O62": [8.89, 0.64, 4.27], "O63": [9.52, 5.29, 1.0], "O64": [4.83, 7.33, 7.3], "O65": [8.72, 0.54, 9.47], "O66": [9.81, 9.76, 0.74], "O67": [3.24, 9.4, 4.8], "O68": [7.5, 0.5, 1.72], "O69": [6.82, 5.84, 10.0], "O70": [4.52, 6.76, 4.11], "O71": [0.61, 4.18, 2.72], "O72": [6.48, 0.24, 8.48], "O73": [6.27, 4.9, 6.99], "O74": [6.35, -0.06, 4.04], "O75": [3.4, 4.04, 3.31], "O76": [10.36, 2.04, 7.15], "O77": [5.26, 6.37, 12.15], "O78": [8.5, 10.51, 6.46], "O79": [2.94, 0.8, 7.09], "O80": [3.82, 1.87, 9.85], "O81": [7.62, 7.09, 2.31], "O82": [2.41, 2.12, 2.14], "O83": [4.13, 1.72, 4.85], "O84": [1.13, 10.33, 2.92], "O85": [2.72, 6.01, 7.96], "O86": [10.08, 7.45, 6.29], "O87": [6.79, 4.61, 1.56], "O88": [3.88, 4.59, 5.97], "O89": [6.04, 8.53, 10.32], "O90": [5.19, 0.34, 0.63], "O91": [4.09, 0.24, 2.92], "O92": [7.08, 8.35, 5.21], "O93": [0.41, 2.14, 4.32], "O94": [2.04, 8.68, 7.39], "O95": [2.98, 8.29, 2.2], "O96": [10.09, 1.34, 1.84], "O97": [8.33, 3.04, 3.17], "O98": [6.45, 2.78, 9.97], "O99": [4.09, 10.17, 8.88], "O100": [7.21, 8.49, 7.98], "O101": [10.36, 4.52, 8.72], "O102": [8.67, 7.4, 10.3], "O103": [3.35, 7.56, -0.3], "O104": [0.7, 4.76, 6.04], "O105": [5.34, 2.32, 7.24], "O106": [2.33, 3.29, 8.04], "O107": [1.25, 7.65, 9.76], "O108": [4.68, 4.48, 8.83], "O109": [9.48, 2.62, 10.47], "O110": [10.73, 7.66, 2.03], "Fe111": [7.86, 9.15, 10.44]}}, "gap_in_hse06_ev": 5.53, "gap_in_r2scan_ev": 4.41, "levels": [{"charges": "+3/+2", "above_valence_edge_in_hse06_ev": 1.54, "below_conduction_edge_in_hse06_ev": 3.99, "above_valence_edge_in_r2scan_ev": 0.92}, {"charges": "+2/+1", "above_valence_edge_in_hse06_ev": 4.34, "below_conduction_edge_in_hse06_ev": 1.19, "above_valence_edge_in_r2scan_ev": 3.26}, {"charges": "+1/0", "above_valence_edge_in_hse06_ev": 5.54, "below_conduction_edge_in_hse06_ev": -0.01, "above_valence_edge_in_r2scan_ev": 4.51, "notes_on_hse06": ["Here it lies above the conduction edge, so charge 0 is at best metastable."]}], "vertical_levels": [{"from_charge": "+3", "to_charge": "+2", "above_valence_edge_in_hse06_ev": 2.94, "below_conduction_edge_in_hse06_ev": 2.59}, {"from_charge": "+2", "to_charge": "+3", "above_valence_edge_in_hse06_ev": 0.04, "below_conduction_edge_in_hse06_ev": 5.49}, {"from_charge": "+1", "to_charge": "+2", "above_valence_edge_in_hse06_ev": 2.92, "below_conduction_edge_in_hse06_ev": 2.6}, {"from_charge": "0", "to_charge": "+1", "above_valence_edge_in_hse06_ev": 3.74, "below_conduction_edge_in_hse06_ev": 1.78}], "u_by_charge_in_hse06_ev": {"+2": 2.8, "+1": 1.2}, "states_in_hse06": [{"charge": "+3", "unpaired_electrons": 5, "carriers": "on or beside the defect", "lowest_of_the_charges_tried_at_fermi_levels": "below 1.54 eV", "formation_energy_in_r2scan_ev": -4.5, "correction_included_in_hse06_ev": 2.56, "bonds_of_the_added_Fe": "O at 1.89, O at 1.95, O at 1.97, O at 1.98 Å", "atoms_with_most_spin": [{"atom": "Fe111", "spin": 4.27}, {"atom": "O52", "spin": 0.19, "from_the_added_atom_angstrom": 1.9, "bonds": "Al at 1.85, Al at 1.87, Fe at 1.95 Å"}, {"atom": "O53", "spin": 0.15, "from_the_added_atom_angstrom": 2.0, "bonds": "Al at 1.78, Al at 1.84, Fe at 1.97 Å"}, {"atom": "O81", "spin": 0.14, "from_the_added_atom_angstrom": 1.9, "bonds": "Al at 1.75, Al at 1.79, Fe at 1.89 Å"}], "unpaired_electrons_tried_in_either_method": [1, 3, 5], "starts": {"HSE06": 2, "r²SCAN": 11}, "largest_force_ev_per_angstrom": 0.041, "relaxed_positions_of_atoms_that_moved_over_0.15_angstrom": {"Al1": [6.6, 3.33, 2.96], "Al5": [0.16, 8.82, 6.76], "Al7": [3.35, 7.85, 3.94], "Al8": [5.72, 0.16, 2.31], "Al9": [10.15, 8.41, 10.01], "Al11": [4.61, 0.06, 4.75], "Al20": [8.49, 7.47, 4.49], "Al21": [7.51, 10.29, 5.1], "Al22": [6.07, 6.28, 2.93], "Al28": [7.95, 5.99, 0.74], "Al30": [8.54, 1.15, 2.77], "Al39": [10.28, 9.24, 2.36], "O49": [5.25, 10.18, 6.36], "O50": [7.22, 6.12, 4.41], "O51": [5.41, 2.2, 2.27], "O52": [5.64, 9.0, 2.27], "O53": [8.8, 8.8, 3.25], "O62": [8.87, 0.43, 4.31], "O66": [9.68, 9.67, 0.69], "O68": [7.45, 0.2, 1.8], "O70": [4.63, 6.62, 4.03], "O74": [6.23, 0.25, 4.1], "O78": [8.38, 10.79, 6.61], "O80": [3.86, 1.84, 9.7], "O81": [7.41, 7.06, 2.02], "O86": [9.86, 7.6, 5.91], "O87": [6.57, 4.7, 1.88], "O89": [6.2, 8.57, 10.43], "O91": [3.97, 0.29, 3.0], "O92": [7.18, 8.56, 5.35], "O94": [1.92, 8.56, 7.25], "O95": [3.14, 8.32, 2.23], "O96": [10.03, 1.16, 1.85], "O97": [8.26, 2.85, 3.14], "O104": [0.67, 4.92, 6.08], "O110": [10.86, 7.66, 1.96], "Fe111": [7.79, 8.93, 12.35]}}, {"charge": "+2", "unpaired_electrons": 4, "carriers": "on or beside the defect", "lowest_of_the_charges_tried_at_fermi_levels": "above 1.54 eV and below 4.34 eV", "formation_energy_in_r2scan_ev": -3.58, "correction_included_in_hse06_ev": 1.34, "bonds_of_the_added_Fe": "O at 1.95, O at 2.01, O at 2.25, O at 2.29, O at 2.39 Å", "atoms_with_most_spin": [{"atom": "Fe111", "spin": 3.68}], "other_minima": [{"uncorrected_energy_over_this_in_hse06_ev": 0.1, "unpaired_electrons": 4}], "unpaired_electrons_tried_in_either_method": [0, 2, 4], "starts": {"HSE06": 3, "r²SCAN": 12}, "largest_force_ev_per_angstrom": 0.012, "relaxed_positions_of_atoms_that_moved_over_0.15_angstrom": {"Al8": [5.78, -0.03, 2.34], "Al20": [8.52, 7.4, 4.54], "O50": [7.18, 6.15, 4.4], "O53": [8.86, 8.91, 3.59], "O66": [9.69, 9.66, 0.73], "O68": [7.48, 0.22, 1.8], "O74": [6.28, 0.06, 4.11], "O81": [7.56, 7.08, 2.1], "O86": [9.88, 7.55, 5.97], "O89": [6.18, 8.57, 10.44], "O92": [7.11, 8.44, 5.36], "O94": [1.95, 8.57, 7.27], "Fe111": [7.95, 8.94, 12.1]}}, {"charge": "+1", "unpaired_electrons": 3, "carriers": "on or beside the defect", "lowest_of_the_charges_tried_at_fermi_levels": "above 4.34 eV", "formation_energy_in_r2scan_ev": -0.32, "correction_included_in_hse06_ev": 0.45, "bonds_of_the_added_Fe": "O at 2.08, O at 2.23, O at 2.30, O at 2.33, O at 2.38, O at 2.42 Å", "atoms_with_most_spin": [{"atom": "Fe111", "spin": 2.92}], "other_minima": [{"uncorrected_energy_over_this_in_hse06_ev": 0.59, "unpaired_electrons": 5, "carriers": "some trapped elsewhere in the film"}], "unpaired_electrons_tried_in_either_method": [1, 3, 5], "starts": {"HSE06": 2, "r²SCAN": 15}, "largest_force_ev_per_angstrom": 0.038, "relaxed_positions_of_atoms_that_moved_over_0.15_angstrom": {"Al8": [5.84, -0.12, 2.3], "Fe111": [7.89, 9.07, 11.76]}}, {"charge": "0", "unpaired_electrons": 2, "carriers": "on or beside the defect", "formation_energy_in_r2scan_ev": 4.19, "bonds_of_the_added_Fe": "O at 2.06, O at 2.24, O at 2.26, O at 2.31, Al at 2.54, Al at 2.92 Å", "atoms_with_most_spin": [{"atom": "Fe111", "spin": 2.6}, {"atom": "Al12", "spin": -0.14, "from_the_added_atom_angstrom": 2.9, "bonds": "O at 1.84, O at 1.84, O at 1.88, O at 1.90, O at 1.94, Fe at 2.92 Å"}, {"atom": "Al33", "spin": -0.14, "from_the_added_atom_angstrom": 2.5, "bonds": "O at 1.76, O at 1.78, O at 1.78, O at 1.83, Fe at 2.54 Å"}], "other_minima": [{"uncorrected_energy_over_this_in_hse06_ev": 0.05, "unpaired_electrons": 4}, {"uncorrected_energy_over_this_in_hse06_ev": 0.23, "unpaired_electrons": 2}], "unpaired_electrons_tried_in_either_method": [0, 2, 4], "starts": {"HSE06": 3, "r²SCAN": 18}, "largest_force_ev_per_angstrom": 0.038, "relaxed_positions_of_atoms_that_moved_over_0.15_angstrom": {"Al33": [5.85, 10.14, 9.8], "O65": [8.87, 0.61, 9.44], "O99": [4.25, 10.19, 8.92], "Fe111": [7.91, 9.41, 11.12]}}]}